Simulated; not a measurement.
{"formula": "MgCo3(P2O7)2", "space_group": "P2_1/c", "property": "electric field gradients and quadrupole couplings", "method": {"name": "r²SCAN+U (U = 2.3 eV on Co)", "program": "dft", "known_error": "In our tests on 74 crystals, none a known magnet or with a U, 83 quadrupole couplings lay typically 10% from the measured ones, but small ones can be far off, and in four salts with nearly degenerate d orbitals Fe's Mössbauer splittings were mostly 1.6 to 3 times too large."}, "notes": ["The gradients are for atoms at rest. Vzz is the tensor's principal value of largest size. A coupling is the size of eQVzz/h, for the isotope's tabulated quadrupole moment Q (Stone, IAEA, INDC(NDS)-0833, 2021). A site's number counts its element's sites in the structure's order.", "The gradients are those of the magnetic state, whose order, uneven filling of the orbitals or slight distortion can give a site a gradient or an asymmetry that the structure's symmetry forbids. Where it makes a site's atoms differ, the largest is given. An NQR line leaves out the hyperfine field of that order, which would split it.", "The remaining notes are on the crystal's structure and ground state.", "In our tests on oxides, the gap in r²SCAN with a U missed measured ones by 0.5 eV on average, and was about as often too wide as too narrow.", "r²SCAN+U can choose the wrong magnetic order, or give one to a crystal that really has none."], "caution": "Some of these results are doubtful; see the notes after them.", "values": {"sites": {"Mg": {"Vzz_1e21_V_per_m2": 2.26, "asymmetry": 0.05, "isotope": "25Mg", "quadrupole_coupling_size_MHz": 10.9, "highest_NQR_line_MHz": 3.26}, "Co1": {"Vzz_1e21_V_per_m2": 10.9, "asymmetry": 0.78, "Vzz_axis": "at 70° to its shortest bond (to O)", "isotope": "59Co", "quadrupole_coupling_size_MHz": 111, "highest_NQR_line_MHz": 22.2}, "Co2": {"Vzz_1e21_V_per_m2": -9.27, "asymmetry": 0.35, "Vzz_axis": "at 84° to its shortest bond (to O)", "isotope": "59Co", "quadrupole_coupling_size_MHz": 94.2, "highest_NQR_line_MHz": 19.9}, "P1": {"Vzz_1e21_V_per_m2": 6.52, "asymmetry": 0.52}, "P2": {"Vzz_1e21_V_per_m2": 6.0, "asymmetry": 0.17}, "O1": {"Vzz_1e21_V_per_m2": 8.72, "asymmetry": 0.74, "isotope": "17O", "quadrupole_coupling_size_MHz": 5.4, "highest_NQR_line_MHz": 1.49}, "O2": {"Vzz_1e21_V_per_m2": 8.35, "asymmetry": 0.39, "isotope": "17O", "quadrupole_coupling_size_MHz": 5.17, "highest_NQR_line_MHz": 1.51}, "O3": {"Vzz_1e21_V_per_m2": 13.6, "asymmetry": 0.31, "isotope": "17O", "quadrupole_coupling_size_MHz": 8.44, "highest_NQR_line_MHz": 2.49}, "O4": {"Vzz_1e21_V_per_m2": 8.18, "asymmetry": 0.14, "isotope": "17O", "quadrupole_coupling_size_MHz": 5.06, "highest_NQR_line_MHz": 1.51}, "O5": {"Vzz_1e21_V_per_m2": 8.66, "asymmetry": 0.85, "isotope": "17O", "quadrupole_coupling_size_MHz": 5.36, "highest_NQR_line_MHz": 1.45}, "O6": {"Vzz_1e21_V_per_m2": 10.3, "asymmetry": 0.66, "isotope": "17O", "quadrupole_coupling_size_MHz": 6.37, "highest_NQR_line_MHz": 1.78}, "O7": {"Vzz_1e21_V_per_m2": 8.7, "asymmetry": 0.85, "isotope": "17O", "quadrupole_coupling_size_MHz": 5.39, "highest_NQR_line_MHz": 1.46}}}, "structure": {"cell": {"a": 7.238, "b": 7.359, "c": 9.612, "beta": 113.19}, "sites": [["Mg", "2a", 0, 0, 0], ["Co", "2b", 0.5, 0, 0], ["Co", "4e", 0.3163, 0.1302, 0.4771], ["P", "4e", 0.0833, 0.0934, 0.6981], ["P", "4e", 0.3632, 0.7005, 0.1854], ["O", "4e", 0.122, 0.2413, 0.6033], ["O", "4e", 0.1317, 0.5528, 0.8308], ["O", "4e", 0.1589, 0.5957, 0.1565], ["O", "4e", 0.2063, 0.12, 0.8701], ["O", "4e", 0.3, 0.6204, 0.6012], ["O", "4e", 0.4706, 0.7103, 0.3572], ["O", "4e", 0.4753, 0.5819, 0.1154]], "relaxed_in": "r²SCAN+U (U = 2.3 eV on Co)", "starting_structure": "a calculated one from the Materials Project"}, "ground_state": {"method": "r²SCAN+U", "program": "dft", "energy_above_hull_meV_per_atom": 46, "magnetic_order": "antiferromagnetic"}, "notes_on_the_results": {"notes": ["By Löwdin's projections, Co1's d orbitals hold 7.21 electrons, and dxy + dx²−y² − (dxz + dyz)/2 − dz² is +0.38, with z along the axis of Vzz; Co2's d orbitals hold 7.20 electrons, and dxy + dx²−y² − (dxz + dyz)/2 − dz² is −0.34, with z along the axis of Vzz. These counts move charge from anions to cations, so they compare only between sites with like neighbours, and to about 0.03 electron. A positive imbalance makes Vzz more positive, but uneven p orbitals, which aren't counted, often outweigh it.", "Where the asymmetry is near 1, Vzz's sign and axis say little.", "The remaining notes are on the crystal's structure and ground state.", "The electrons with a U may settle in several states, and this is the lowest that a search found in this cell."]}, "run_times": {"this_property": ["r²SCAN+U single point with electric field gradients (44 atoms, 90 k-points, spin-polarised): 2.5 min on 16 vCPUs (Intel Xeon).", "r²SCAN+U single point (44 atoms, 90 k-points, spin-polarised): 6.3 min on 16 vCPUs (Intel Xeon).", "Together these used 2.3 vCPU-hours."]}}